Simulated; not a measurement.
{"formula": "Ni2Pt4Cu5", "space_group": "P2/m", "property": "Bader charges", "method": {"name": "r²SCAN, with Bader's analysis of the density", "program": "our DFT code", "known_error": "In our tests on over 100 crystals, our DFT code's and VASP's mean charges of an element differed by 0.01 e in the median, and by about 0.3 e at most, in perchlorates, where our DFT code's match a calculation with all the electrons."}, "notes": ["Sites are numbered by element in the order of the structure's list, and are given only where an element's atoms differ by 0.05 e or more.", "A Bader charge is not an oxidation state: in a salt it's usually smaller, and in an alloy it also counts how the atoms share the space.", "Our own script averages the atoms' charges, and gives any maximum of the density on a bond between two like atoms of a non-metal or metalloid to those atoms.", "Electrons between the atoms, as in an electride, count as an atom's unless the density has a maximum there.", "The values leave out spin–orbit coupling.", "The remaining notes are on the crystal's structure and ground state.", "r²SCAN can give a metal moments that are too large, or that the real one lacks, and can choose the wrong order."], "structure": {"cell": {"a": 6.402, "b": 2.67, "c": 8.421, "beta": 94.15}, "sites": [["Ni", "2m", 0.4453, 0, 0.3667], ["Pt", "2n", 0.2112, 0.5, 0.5597], ["Pt", "2n", 0.3313, 0.5, 0.1063], ["Cu", "1a", 0, 0, 0], ["Cu", "2m", 0.07, 0, 0.2901], ["Cu", "2m", 0.3014, 0, 0.8349]], "relaxed_in": "r²SCAN", "starting_structure": "a calculated one from the Alexandria database"}, "values": {"mean_charges_e": {"Ni": 0.31, "Pt": -0.51, "Cu": 0.28}, "charges_of_unlike_sites_e": {"Cu1": 0.24, "Cu2": 0.29, "Cu3": 0.3}, "mean_basin_volumes_Å3": {"Ni": 10.1, "Pt": 17.1, "Cu": 10.9}}, "ground_state": {"method": "r²SCAN", "program": "our DFT code", "energy_above_hull_meV_per_atom": 88, "magnetic_order": "antiferromagnetic"}, "run_times": {"this_property": ["Our DFT code, r²SCAN single point with Bader charges (22 atoms, 312 k-points, spin-polarised): 3.8 min on 16 vCPUs (Intel Xeon)."]}}